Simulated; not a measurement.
{"series": "In adatoms on faces of Al", "what_changes": "the face", "about": "These values are gathered from the members' own records, and the series may have further members that aren't given here. A pair of members is compared in the methods that have both. The methods disagree on it if two put it in opposite orders, each by more than any stated margin, and it's otherwise too close to tell if one is within that margin. Signs are counted likewise. A percentage is null where the mean size is within the margin. Agreement between methods doesn't show that they're right.", "quantities": [{"quantity": "barrier for hopping, in the easiest direction, in eV", "methods_and_checks": ["Plane-wave PAW in the DFT code. Sites and paths were searched on a learned potential that was corrected to each member's first method, and were converged in every semilocal one, while any hybrid's values are single points. A barrier for hopping is the highest saddle on the lowest route that was found from the adatom's lowest site to a copy of it, less that site's energy. On flat faces, mostly of metals, r²SCAN+rVV10's barriers have a median error of 26% against 87 measurements, which misses our mark of 20%."], "members": [{"member": "Al(100)", "r²SCAN+rVV10": 0.305, "PBEsol": 0.304, "RPBE": 0.233}, {"member": "Al(110)", "r²SCAN+rVV10": 0.421, "PBEsol": 0.406, "RPBE": 0.341}, {"member": "Al(111)", "r²SCAN+rVV10": 0.036, "PBEsol": 0.031, "RPBE": 0.029}], "agreement": {"margin": 0.02, "all methods": {"on_each_member's_sign": {"agree": 3, "disagree": 0}, "on_each_pair's_order": {"agree": 3, "disagree": 0}}, "PBEsol against r²SCAN+rVV10": {"on_each_member's_sign": {"agree": 3, "disagree": 0}, "on_each_pair's_order": {"agree": 3, "disagree": 0}, "mean_difference": -0.007, "mean_absolute_difference_as_percent_of_the_mean_size": 2.8, "mean_absolute_difference_in_changes_between_members_as_percent_of_their_mean_size": 3.6}, "RPBE against r²SCAN+rVV10": {"on_each_member's_sign": {"agree": 3, "disagree": 0}, "on_each_pair's_order": {"agree": 3, "disagree": 0}, "mean_difference": -0.053, "mean_absolute_difference_as_percent_of_the_mean_size": 20.9, "mean_absolute_difference_in_changes_between_members_as_percent_of_their_mean_size": 19.0}}}, {"quantity": "barrier for exchange with a surface atom, in eV", "methods_and_checks": ["Plane-wave PAW in the DFT code. Sites and paths were searched on a learned potential that was corrected to each member's first method, and were converged in every semilocal one, while any hybrid's values are single points. In an exchange the adatom takes a surface atom's place, and that atom becomes the adatom. On flat faces, mostly of metals, r²SCAN+rVV10's barriers have a median error of 26% against 87 measurements, which misses our mark of 20%."], "members": [{"member": "Al(100)", "r²SCAN+rVV10": 0.549, "PBEsol": 0.45}, {"member": "Al(110)", "r²SCAN+rVV10": 0.613, "PBEsol": 0.553, "RPBE": 0.543}], "agreement": {"margin": 0.02, "all methods": {"on_each_member's_sign": {"agree": 2, "disagree": 0}, "on_each_pair's_order": {"agree": 1, "disagree": 0}}, "PBEsol against r²SCAN+rVV10": {"on_each_member's_sign": {"agree": 2, "disagree": 0}, "on_each_pair's_order": {"agree": 1, "disagree": 0}, "mean_difference": -0.0795, "mean_absolute_difference_as_percent_of_the_mean_size": 13.7, "mean_absolute_difference_in_changes_between_members_as_percent_of_their_mean_size": 60.9}}}, {"quantity": "adsorption energy, in eV", "methods_and_checks": ["Plane-wave PAW in the DFT code. Sites and paths were searched on a learned potential that was corrected to each member's first method, and were converged in every semilocal one, while any hybrid's values are single points. An adsorption energy is from the clean slab and the free atom, and is negative where the atom binds. Against 26 measured adsorption energies of metal atoms, nearly all on metals, r²SCAN+rVV10's median error is 26% (0.53 eV; always guessing the measured median gives 15%), and it binds too strongly in 21. That misses our mark of 10%."], "members": [{"member": "Al(100)", "r²SCAN+rVV10": -2.696, "PBEsol": -2.766, "RPBE": -2.188}, {"member": "Al(110)", "r²SCAN+rVV10": -3.079, "PBEsol": -3.159, "RPBE": -2.452}, {"member": "Al(111)", "r²SCAN+rVV10": -2.408, "PBEsol": -2.51, "RPBE": -1.915}], "agreement": {"margin": 0.02, "all methods": {"on_each_member's_sign": {"agree": 3, "disagree": 0}, "on_each_pair's_order": {"agree": 3, "disagree": 0}}, "PBEsol against r²SCAN+rVV10": {"on_each_member's_sign": {"agree": 3, "disagree": 0}, "on_each_pair's_order": {"agree": 3, "disagree": 0}, "mean_difference": -0.084, "mean_absolute_difference_as_percent_of_the_mean_size": 3.1, "mean_absolute_difference_in_changes_between_members_as_percent_of_their_mean_size": 4.8}, "RPBE against r²SCAN+rVV10": {"on_each_member's_sign": {"agree": 3, "disagree": 0}, "on_each_pair's_order": {"agree": 3, "disagree": 0}, "mean_difference": 0.543, "mean_absolute_difference_as_percent_of_the_mean_size": 19.9, "mean_absolute_difference_in_changes_between_members_as_percent_of_their_mean_size": 20.0}}}]}